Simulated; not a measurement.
{"formula": "C7H9N3O4", "space_group": "P-1", "property": "orbital make-up of the electronic states", "method": {"name": "r²SCAN+rVV10, with Löwdin's projections of the states", "program": "our DFT code", "known_error": "In our tests on 61 crystals, our DFT code and VASP agreed within 0.05 eV on a centre and 1 point on a share nine times in ten, but another choice of orbitals often changes a share by 10 to 60% of itself, and typically moves a centre by 0.1 eV, or by 0.3 for an early metal's d and 0.7 for a metal's p."}, "notes": ["Our DFT code projects the states on free atoms' orbitals, made orthogonal by Löwdin's method, and our own script averages over energy, so counts and shares are approximate.", "A shell's centre is the mean energy of the middle 80% of its filled states, over all its element's atoms, and its marks are the means around their 10% and 90% points. Its count includes its share of the bonds, so a formally empty shell has one too.", "Energies are from the valence-band top, and states are counted down to −12 eV. A shell may have gaps between its marks, so its centre is a mean and needn't be a level. Weight in a distant band can pull a mark far out, and the centre too.", "The shares of the highest filled and the lowest empty state are means over any states that are degenerate with them. Those within 0.3 eV can differ, since a flatter band nearby can outweigh that state.", "The rest of the states lies in shells that aren't named, such as most elements' outer s, or in no orbital, as between the atoms.", "The remaining notes are on the crystal's structure and ground state.", "In a crystal of molecules, the gap in r²SCAN+rVV10 was typically 35 to 45% narrower than by G₀W₀ in our tests."], "caution": "Some of these results are doubtful; see the notes after them.", "structure": {"cell": {"a": 3.55, "b": 10.038, "c": 11.602, "alpha": 98.87, "beta": 93.16, "gamma": 98.3}, "sites": [["C", "2i", 0.0061, 0.236, 0.4605], ["C", "2i", 0.089, 0.9269, 0.716], ["C", "2i", 0.1118, 0.1697, 0.2249], ["C", "2i", 0.1395, 0.8948, 0.5991], ["C", "2i", 0.1969, 0.3345, 0.4024], ["C", "2i", 0.2504, 0.3019, 0.2856], ["C", "2i", 0.3399, 0.6893, 0.0636], ["H", "2i", 0.2064, 0.0266, 0.7645], ["H", "2i", 0.1847, 0.8253, 0.1953], ["H", "2i", 0.1622, 0.5987, 0.2024], ["H", "2i", 0.2913, 0.9698, 0.5541], ["H", "2i", 0.3235, 0.2095, 0.0812], ["H", "2i", 0.2972, 0.4363, 0.4489], ["H", "2i", 0.241, 0.8848, 0.063], ["H", "2i", 0.3577, 0.4958, 0.0917], ["H", "2i", 0.4066, 0.3766, 0.241], ["O", "2i", 0.0989, 0.3834, 0.636], ["O", "2i", 0.1658, 0.1313, 0.1132], ["O", "2i", 0.2413, 0.8158, 0.3703], ["O", "2i", 0.4589, 0.6707, 0.9627], ["N", "2i", 0.0473, 0.73, 0.4183], ["N", "2i", 0.2745, 0.8136, 0.1137], ["N", "2i", 0.2842, 0.5874, 0.1254]], "relaxed_in": "r²SCAN+rVV10", "starting_structure": "a measured one from the Crystallography Open Database"}, "values": {"filled_shells": {"C 2p": {"electrons_per_atom": 2.6, "centre_eV": -4.99, "lower_mark_eV": -9.4, "upper_mark_eV": -1.0}, "H 1s": {"electrons_per_atom": 0.6, "centre_eV": -6.83, "lower_mark_eV": -10.1, "upper_mark_eV": -3.6}, "O 2p": {"electrons_per_atom": 4.5, "centre_eV": -3.74, "lower_mark_eV": -8.5, "upper_mark_eV": -1.2}, "N 2p": {"electrons_per_atom": 3.4, "centre_eV": -5.78, "lower_mark_eV": -9.4, "upper_mark_eV": -0.8}}, "shares_within_0.3_eV_of_the_valence_band_top_percent": {"C 2p": 63, "O 2p": 32, "N 2p": 4, "the rest": 1}, "shares_within_0.3_eV_of_the_conduction_band_bottom_percent": {"O 2p": 44, "N 2p": 27, "C 2p": 26, "the rest": 3}, "shares_of_the_highest_filled_state_percent": {"C 2p": 66, "O 2p": 29, "N 2p": 3, "the rest": 1}, "shares_of_the_lowest_empty_state_percent": {"O 2p": 43, "C 2p": 26, "N 2p": 26, "H 1s": 1, "the rest": 4}}, "ground_state": {"method": "r²SCAN+rVV10", "program": "our DFT code", "energy_above_hull_meV_per_atom": 275, "magnetic_order": "none"}, "notes_on_the_results": {"notes": ["What a shell has below the lowest energy that is counted, as in the 2s bands of N, O and F, is left out, so its count can be short. That limit may run through a band here, so the marks and centres of H 1s may depend on it.", "The remaining notes are on the crystal's structure and ground state.", "Its volume ends 9% smaller than in the measured structure from which it began. The calculation leaves out thermal and zero-point expansion."]}, "run_times": {"this_property": ["Our DFT code, r²SCAN+rVV10 single point with density of states (46 atoms, 63 k-points, 480-point k-mesh for the density of states): 90 s on 16 vCPUs (AMD EPYC)."]}}